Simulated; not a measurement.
{"formula": "ReH6Cl12", "space_group": "P-1", "property": "orbital make-up of the electronic states", "method": {"name": "r²SCAN+rVV10, with Löwdin's projections of the states", "program": "our DFT code", "known_error": "In our tests on 61 crystals, our DFT code and VASP agreed within 0.05 eV on a centre and 1 point on a share nine times in ten, but another choice of orbitals often changes a share by 10 to 60% of itself, and typically moves a centre by 0.1 eV, or by 0.3 for an early metal's d and 0.7 for a metal's p."}, "notes": ["Our DFT code projects the states on free atoms' orbitals, made orthogonal by Löwdin's method, and our own script averages over energy, so counts and shares are approximate.", "A shell's centre is the mean energy of the middle 80% of its filled states, over all its element's atoms, and its marks are the means around their 10% and 90% points. Its count includes its share of the bonds, so a formally empty shell has one too.", "Energies are from the valence-band top, and states are counted down to −12 eV, or −17 for Cl 3p. A shell may have gaps between its marks, so its centre is a mean and needn't be a level. Weight in a distant band can pull a mark far out, and the centre too.", "The shares of the highest filled and the lowest empty state are means over any states that are degenerate with them. Those within 0.3 eV can differ, since a flatter band nearby can outweigh that state.", "The rest of the states lies in shells that aren't named, such as most elements' outer s, or in no orbital, as between the atoms. Most metals' empty p shells aren't projected on, so their neighbours' counts and shares take in part of that weight.", "These states are calculated without spin–orbit coupling, which would split Re 5d.", "The remaining notes are on the crystal's structure and ground state.", "Without a U, the gap in r²SCAN+rVV10 of a compound with moments on an open d shell can be several times too narrow.", "The magnetic orders were compared without spin–orbit coupling, which is strong on Re, and can change which is lowest.", "r²SCAN+rVV10 can choose the wrong magnetic order, or give one to a crystal that really has none."], "caution": "The crystal's structure or ground state is in some doubt; see the notes after the results.", "values": {"filled_shells": {"Re 5d": {"electrons_per_atom": 4.7, "centre_eV": -4.63, "lower_mark_eV": -5.5, "upper_mark_eV": -1.3}, "H 1s": {"electrons_per_atom": 0.4, "centre_eV": -5.86, "lower_mark_eV": -6.3, "upper_mark_eV": -5.2}, "Cl 3p": {"electrons_per_atom": 5.3, "centre_eV": -2.76, "lower_mark_eV": -5.7, "upper_mark_eV": -1.3}}, "shares_within_0.3_eV_of_the_valence_band_top_percent": {"Cl 3p": 53, "Re 5d": 46, "the rest": 1}, "shares_within_0.3_eV_of_the_conduction_band_bottom_percent": {"Re 5d": 50, "Cl 3p": 49, "the rest": 1}, "shares_of_the_highest_filled_state_percent": {"Cl 3p": 55, "Re 5d": 44, "the rest": 1}, "shares_of_the_lowest_empty_state_percent": {"Re 5d": 52, "Cl 3p": 47, "the rest": 1}, "other_spins_edge_below_the_valence_band_top_eV": 1.07, "other_spins_edge_above_the_conduction_band_bottom_eV": 0.36, "top_and_bottom_have_opposite_spins": false}, "structure": {"cell": {"a": 6.17, "b": 7.478, "c": 8.993, "alpha": 105.18, "beta": 97.29, "gamma": 93.75}, "sites": [["Re", "1a", 0, 0, 0], ["H", "2i", 0.0631, 0.7926, 0.4918], ["H", "2i", 0.2947, 0.6876, 0.2658], ["H", "2i", 0.3702, 0.4075, 0.6369], ["Cl", "2i", 0.1124, 0.7431, 0.8411], ["Cl", "2i", 0.1272, 0.179, 0.8521], ["Cl", "2i", 0.2374, 0.3861, 0.5069], ["Cl", "2i", 0.2515, 0.8845, 0.4945], ["Cl", "2i", 0.3349, 0.0566, 0.1526], ["Cl", "2i", 0.3708, 0.5595, 0.163]], "relaxed_in": "r²SCAN+rVV10", "starting_structure": "a calculated one from the Alexandria database"}, "ground_state": {"method": "r²SCAN+rVV10", "program": "our DFT code", "energy_above_hull_meV_per_atom": 21, "magnetic_order": "ferromagnetic", "kind_of_order_is_decided_in_this_method": false}, "notes_on_the_results": {"notes": ["The remaining notes are on the crystal's structure and ground state.", "The crystal's relaxation began in space group R-3 with 19 atoms in the primitive cell, and didn't keep that symmetry.", "The magnetic order is undecided, since the lowest states are too close to rank with confidence."]}, "run_times": {"this_property": ["Our DFT code, r²SCAN+rVV10 single point with density of states (19 atoms, 80 k-points, 504-point k-mesh for the density of states, spin-polarised): 2.9 min on 16 vCPUs (Intel Xeon)."]}}